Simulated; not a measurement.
{"formula": "Zr2TeS3", "space_group": "C2/m", "property": "Bader charges", "method": {"name": "r²SCAN+rVV10, with Bader's analysis of the density", "program": "our DFT code", "known_error": "In our tests on over 100 crystals, our DFT code's and VASP's mean charges of an element differed by 0.01 e in the median, and by about 0.3 e at most, in perchlorates, where our DFT code's match a calculation with all the electrons."}, "notes": ["Sites are numbered by element in the order of the structure's list, and are given only where an element's atoms differ by 0.05 e or more.", "A Bader charge is not an oxidation state: in a salt it's usually smaller, and in an alloy it also counts how the atoms share the space.", "Our own script averages the atoms' charges, and gives any maximum of the density on a bond between two like atoms of a non-metal or metalloid to those atoms.", "The values leave out spin–orbit coupling."], "caution": "The crystal's structure or ground state is in some doubt; see the notes after the results.", "values": {"mean_charges_e": {"Zr": 2.08, "Te": -0.8, "S": -1.12}, "charges_of_unlike_sites_e": {"Zr1": 2.12, "Zr2": 2.04}, "mean_basin_volumes_Å3": {"Zr": 13.0, "Te": 38.2, "S": 29.6}}, "structure": {"cell": {"a": 14.169, "b": 3.753, "c": 12.967, "beta": 117.4}, "sites": [["Zr", "4i", 0.2526, 0, 0.1232], ["Zr", "4i", 0.2458, 0, 0.6203], ["Te", "4i", 0.1009, 0, 0.2159], ["S", "4i", 0.139, 0, 0.7347], ["S", "4i", 0.3622, 0, 0.5125], ["S", "4i", 0.3618, 0, 0.014]], "relaxed_in": "r²SCAN+rVV10", "starting_structure": "a calculated one from the Alexandria database"}, "ground_state": {"method": "r²SCAN+rVV10", "program": "our DFT code", "energy_above_hull_meV_per_atom": 12, "magnetic_order": "none"}, "notes_on_the_results": {"notes": ["The remaining notes are on the crystal's structure and ground state.", "In r²SCAN+rVV10, a gap as narrow as this crystal's is often half the real one, or less."]}, "run_times": {"this_property": ["Our DFT code, r²SCAN+rVV10 single point with Bader charges (12 atoms, 144 k-points): 13 s on 16 vCPUs (AMD EPYC)."]}}